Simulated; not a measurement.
{"formula": "Cu3O2(BO3)", "space_group": "P2_1/c", "property": "orbital make-up of the electronic states", "method": {"name": "r²SCAN, with Löwdin's projections of the states", "program": "our DFT code", "known_error": "In our tests on 61 crystals, our DFT code and VASP agreed within 0.05 eV on a centre and 1 point on a share nine times in ten, but another choice of orbitals often changes a share by 10 to 60% of itself, and typically moves a centre by 0.1 eV, or by 0.3 for an early metal's d and 0.7 for a metal's p."}, "notes": ["Our DFT code projects the states on free atoms' orbitals, made orthogonal by Löwdin's method, and our own script averages over energy, so counts and shares are approximate.", "A shell's centre is the mean energy of the middle 80% of its filled states, over all its element's atoms, and its marks are the means around their 10% and 90% points. Its count includes its share of the bonds, so a formally empty shell has one too.", "What a shell has below the lowest energy that is counted, as in the 2s bands of N, O and F, is left out, so its count can be short.", "Energies are from the valence-band top, and states are counted down to −12 eV. A shell may have gaps between its marks, so its centre is a mean and needn't be a level. Weight in a distant band can pull a mark far out, and the centre too.", "The shares of the highest filled and the lowest empty state are means over any states that are degenerate with them. Those within 0.3 eV can differ, since a flatter band nearby can outweigh that state.", "The rest of the states lies in shells that aren't named, such as most elements' outer s, or in no orbital, as between the atoms. Most metals' empty p shells aren't projected on, so their neighbours' counts and shares take in part of that weight.", "The remaining notes are on the crystal's structure and ground state.", "r²SCAN can choose the wrong magnetic order, or give one to a crystal that really has none."], "caution": "The crystal's structure or ground state is in some doubt; see the notes after the results.", "values": {"filled_shells": {"Cu 3d": {"electrons_per_atom": 9.2, "centre_eV": -2.67, "lower_mark_eV": -5.4, "upper_mark_eV": -1.0}, "B 2p": {"electrons_per_atom": 1.0, "centre_eV": -6.09, "lower_mark_eV": -7.6, "upper_mark_eV": -2.7}, "O 2p": {"electrons_per_atom": 5.0, "centre_eV": -4.35, "lower_mark_eV": -7.5, "upper_mark_eV": -1.2}}, "shares_within_0.3_eV_of_the_valence_band_top_percent": {"O 2p": 52, "Cu 3d": 43, "the rest": 4}, "shares_within_0.3_eV_of_the_conduction_band_bottom_percent": {"Cu 3d": 47, "O 2p": 46, "B 2p": 1, "the rest": 7}, "shares_of_the_highest_filled_state_percent": {"O 2p": 51, "Cu 3d": 44, "the rest": 5}, "shares_of_the_lowest_empty_state_percent": {"Cu 3d": 48, "O 2p": 43, "B 2p": 1, "the rest": 8}}, "structure": {"cell": {"a": 3.238, "b": 11.666, "c": 9.705, "beta": 101.54}, "sites": [["Cu", "2a", 0, 0, 0], ["Cu", "2d", 0.5, 0, 0.5], ["Cu", "4e", -0.0069, 0.2192, 0.4934], ["Cu", "4e", 0.509, 0.6157, 0.262], ["B", "4e", 0.4797, 0.6371, 0.7442], ["O", "4e", -0.1156, 0.0767, 0.3947], ["O", "4e", 0.0459, 0.1439, 0.0909], ["O", "4e", 0.475, 0.7388, 0.6716], ["O", "4e", 0.4325, 0.537, 0.6669], ["O", "4e", 0.4712, 0.1385, 0.6131]], "relaxed_in": "r²SCAN", "starting_structure": "a calculated one from the Materials Project"}, "ground_state": {"method": "r²SCAN", "program": "our DFT code", "energy_above_hull_meV_per_atom": 28, "magnetic_order": "antiferromagnetic"}, "notes_on_the_results": {"notes": ["The remaining notes are on the crystal's structure and ground state.", "The crystal's relaxation moved far from the starting structure.", "Without a U, the gap in r²SCAN of a compound with moments on an open d shell can be several times too narrow."]}, "run_times": {"this_property": ["Our DFT code, r²SCAN single point with density of states (36 atoms, 81 k-points, 510-point k-mesh for the density of states, spin-polarised): 19 min on 16 vCPUs (AMD EPYC)."]}}